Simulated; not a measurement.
{"formula": "Na2CaHgSb2", "space_group": "Pmc2_1", "property": "electric field gradients and quadrupole couplings", "method": {"name": "r²SCAN+rVV10", "program": "dft", "known_error": "These runs use's own PAW data, which differ from the ground state's."}, "notes": ["The gradients are for atoms at rest. Vzz is the tensor's principal value of largest size. A coupling is the size of eQVzz/h, for the isotope's tabulated quadrupole moment Q (Stone, IAEA, INDC(NDS)-0833, 2021). A site's number counts its element's sites in the structure's order.", "Spin–orbit coupling is left out, which can move the gradients at and beside Hg and Sb. In our tests it moved some heavy elements' by next to nothing, and Bi's in Bi₂Se₃ by over half.", "We haven't compared a gradient at Hg with measurement, so the known error doesn't cover it.", "The remaining notes are on the crystal's structure and ground state.", "The ground state's two gaps alone don't show whether spin–orbit coupling has inverted the bands.", "With spin–orbit coupling a gap in r²SCAN+rVV10 is usually too narrow, unless the bands are inverted, so it needn't be nearer the real one than the gap without."], "caution": "Some of these results are doubtful; see the notes after them.", "structure": {"cell": {"a": 4.638, "b": 9.068, "c": 7.805}, "sites": [["Na", "2a", 0, 0.1727, 0], ["Na", "2b", 0.5, 0.076, 0.3187], ["Ca", "2a", 0, 0.4454, 0.378], ["Hg", "2b", 0.5, 0.3083, 0.7218], ["Sb", "2a", 0, 0.1544, 0.602], ["Sb", "2b", 0.5, 0.3802, 0.0962]], "relaxed_in": "r²SCAN+rVV10", "starting_structure": "a calculated one from the Alexandria database"}, "values": {"sites": {"Na1": {"Vzz_1e21_V_per_m2": -0.52, "asymmetry": 0.68, "isotope": "23Na", "quadrupole_coupling_size_MHz": 1.31, "highest_NQR_line_MHz": 0.703}, "Na2": {"Vzz_1e21_V_per_m2": 0.27, "asymmetry": 0.16, "isotope": "23Na", "quadrupole_coupling_size_MHz": 0.668, "highest_NQR_line_MHz": 0.336}, "Ca": {"Vzz_1e21_V_per_m2": 0.68, "asymmetry": 0.77, "isotope": "43Ca", "quadrupole_coupling_size_MHz": 0.675, "highest_NQR_line_MHz": 0.136}, "Hg": {"Vzz_1e21_V_per_m2": 13.3, "asymmetry": 0.75, "Vzz_axis": "at 89° to its shortest bond (to Sb)", "isotope": "201Hg", "quadrupole_coupling_size_MHz": 125, "highest_NQR_line_MHz": 67.9}, "Sb1": {"Vzz_1e21_V_per_m2": -26.2, "asymmetry": 0.45, "isotope": "121Sb", "quadrupole_coupling_size_MHz": 345, "highest_NQR_line_MHz": 99.7}, "Sb2": {"Vzz_1e21_V_per_m2": 23.2, "asymmetry": 0.91, "isotope": "121Sb", "quadrupole_coupling_size_MHz": 305, "highest_NQR_line_MHz": 81.8}}}, "ground_state": {"method": "r²SCAN+rVV10", "program": "dft", "energy_above_hull_meV_per_atom": 0, "magnetic_order": "none"}, "notes_on_the_results": {"notes": ["Where the asymmetry is near 1, Vzz's sign and axis say little.", "The remaining notes are on the crystal's structure and ground state.", "In r²SCAN+rVV10, a gap as narrow as this crystal's is often half the real one, or less."]}, "run_times": {"this_property": ["r²SCAN+rVV10 single point with electric field gradients (12 atoms, 112 k-points): 23 s on 4 vCPUs (Intel Xeon)."]}}